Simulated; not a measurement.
{"formula": "YScGaAl", "space_group": "F-43m", "property": "optical response and colour of a metal", "method": {"name": "r²SCAN", "program": "dft", "known_error": "In our tests on 21 metals, its reflectance near 633 nm missed the measured one by 4 percentage points in the median, but by 19 to 28 in copper, TiN and AuAl₂, and in an earlier test by 38 in VN."}, "notes": ["The spectrum is that of independent particles, without local fields or spin–orbit coupling. The free electrons' damping isn't calculated, but taken as 0.1 eV. The transitions between bands are smeared by 0.1 eV, and their lifetimes, which would smooth peaks and dips, are left out.", "A reflectance is a flat surface's at normal incidence, and the colour is that of its mirror reflection in daylight. They and ε are means over polarisations. The film is free-standing and has that mean ε, and the sunlight is AM1.5G. The sphere is far smaller than the wavelength, and a value for a range is a mean over photon energy.", "The lowest plasmon is taken as the first energy at which ε₁ rises through zero with an ε₂ under 2, or under 5 if that zero is sharp. The strongest peak of energy loss can lie far higher. Over 8 eV ε₁ often grazes zero, so the plasmon can be many eV wide, and another zero could have counted. Its energy hasn't been tested against measurement."], "values": {"unscreened_plasma_energy_of_free_electrons_eV": 3.83, "lowest_plasmon_eV": 13.96, "interband_onset_eV": null, "reflectance_percent": {"450 nm": 59, "550 nm": 60, "633 nm": 59, "650 nm": 59}, "permittivity_at_633_nm": {"ε1": -0.39, "ε2": 28}, "interband_ε2": {"0.5 eV": 7.3, "0.75 eV": 12, "1 eV": 25, "1.25 eV": 34, "1.5 eV": 38, "2 eV": 27, "3 eV": 17, "5 eV": 7.9}, "plasmonic_quality_−ε1/ε2_at_633_nm": 0.01, "colour_CIELAB": {"L*": 81, "a*": -1, "b*": 1, "C*": 1}, "sunlight_absorbed_by_an_opaque_piece_percent": 42, "daylight_through_a_10_nm_film_percent": 17, "absorption_of_a_small_sphere_in_water_um2_per_um3": {"400 to 700 nm": 12, "700 to 1350 nm": 3.3}, "mean_interband_ε2_from_800_to_2500_nm": 24}, "structure": {"cell": {"a": 6.954}, "sites": [["Y", "4a", 0, 0, 0], ["Sc", "4b", 0.5, 0.5, 0.5], ["Ga", "4c", 0.25, 0.25, 0.25], ["Al", "4d", 0.75, 0.75, 0.75]], "relaxed_in": "r²SCAN", "starting_structure": "a calculated one from the Alexandria database"}, "ground_state": {"method": "r²SCAN", "program": "dft", "energy_above_hull_meV_per_atom": 127, "magnetic_order": "none"}, "notes_on_the_results": {"notes": ["The mean ε₁ first rises through zero at 0.63 eV, but with an ε₂ of 16 that is too damped to count as a plasmon. The lowest zero that is sharp, or has little loss, is the plasmon at 13.96 eV.", "Up to 8 eV, the mean ε₂ of the transitions between bands has local peaks of 40 at 1.4 eV and 8.1 at 4.9 eV. It is already over 1 at 0.3 eV, the lowest energy that is looked at, so no onset is given. A clear window, in which it stays under 1 just above the plasmon, is looked for only where the plasmon lies under 5 eV.", "Between 0.5 and 5 eV, a small sphere of it in water absorbs with its most prominent peak at 4.45 eV, where its cross-section for each volume is 84 μm² per μm³ and ε is −2.9 + 5.6i. The sphere's plasmon needs ε₁ near −3.5 and a small ε₂."]}, "run_times": {"this_property": ["r²SCAN single point with independent-particle optics (4 atoms, 9×9×9 k-mesh, 55 bands, k·p interpolation between the k-points): 22 s on 4 vCPUs (Intel Xeon)."]}}